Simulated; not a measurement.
{"formula": "MgGaON", "space_group": "Pca2_1", "property": "infrared spectrum", "method": {"name": "r²SCAN, from the harmonic vibrations at Γ and the Born charges", "program": "dft", "known_error": "In our tests of r²SCAN on 200 measured infrared and Raman lines of 41 crystals, half of the frequencies were within 1.6% and nine in ten within 7%, soft ones worst, but no intensity was compared with a measurement."}, "notes": ["By symmetry, the optical modes are 12A2, seen in Raman spectra alone; and 11A1 + 11B1 + 11B2, seen in both Raman and infrared spectra.", "Only a few kinds of bond are examined in naming a mode's motion, so it may also stretch others.", "The lines are at their harmonic, transverse frequencies. Stability away from Γ wasn't calculated. Intensities are areas, averaged over directions and for a mole of the formula as it's written. A relative one has the largest as 100, and is null where symmetry forbids the line. Brackets give the direction of the field that is absorbed. Only the main shares of the kinetic energy are given.", "The remaining notes are on the crystal's structure and ground state.", "The gap in r²SCAN is typically 20 to 30% too narrow, by our tests."], "caution": "Some of these results are doubtful; see the notes after them.", "values": {"infrared_active_lines": 33, "strongest_line_cm-1": 460, "its_intensity_km_per_mol": 450, "total_intensity_km_per_mol": 2804, "highest_polar_longitudinal_frequency_cm-1": 748, "lines": [{"frequency_cm-1": 139, "symmetry": "B1 (∥ a)", "relative_intensity": 0, "raman_active": true, "kinetic_energy": "Ga 61%, Mg 20%"}, {"frequency_cm-1": 149, "symmetry": "A2", "relative_intensity": null, "raman_active": true, "kinetic_energy": "Ga 63%, Mg 19%"}, {"frequency_cm-1": 152, "symmetry": "A1 (∥ c)", "relative_intensity": 0, "raman_active": true, "kinetic_energy": "Ga 68%"}, {"frequency_cm-1": 195, "symmetry": "B2 (∥ b)", "relative_intensity": 0, "raman_active": true, "kinetic_energy": "Ga 76%"}, {"frequency_cm-1": 198, "symmetry": "A1 (∥ c)", "relative_intensity": 0, "raman_active": true, "kinetic_energy": "Mg 47%, Ga 31%, O 19%"}, {"frequency_cm-1": 201, "symmetry": "A2", "relative_intensity": null, "raman_active": true, "kinetic_energy": "Ga 81%"}, {"frequency_cm-1": 208, "symmetry": "A1 (∥ c)", "relative_intensity": 0, "raman_active": true, "kinetic_energy": "Ga 80%"}, {"frequency_cm-1": 208, "symmetry": "B1 (∥ a)", "relative_intensity": 0, "raman_active": true, "kinetic_energy": "Mg 44%, Ga 32%, O 20%"}, {"frequency_cm-1": 212, "symmetry": "A2", "relative_intensity": null, "raman_active": true, "kinetic_energy": "Ga 62%, Mg 22%"}, {"frequency_cm-1": 260, "symmetry": "B2 (∥ b)", "relative_intensity": 0, "raman_active": true, "kinetic_energy": "Ga 81%"}, {"frequency_cm-1": 273, "symmetry": "B1 (∥ a)", "relative_intensity": 0, "raman_active": true, "kinetic_energy": "Ga 73%, Mg 18%"}, {"frequency_cm-1": 282, "symmetry": "A1 (∥ c)", "relative_intensity": 0, "raman_active": true, "kinetic_energy": "Mg 58%, Ga 24%, O 16%"}, {"frequency_cm-1": 294, "symmetry": "A2", "relative_intensity": null, "raman_active": true, "kinetic_energy": "Mg 62%, O 19%, Ga 18%"}, {"frequency_cm-1": 296, "symmetry": "B2 (∥ b)", "relative_intensity": 0, "raman_active": true, "kinetic_energy": "Mg 63%, Ga 20%, O 17%"}, {"frequency_cm-1": 308, "symmetry": "B2 (∥ b)", "relative_intensity": 0, "raman_active": true, "kinetic_energy": "Mg 43%, Ga 31%, O 24%"}, {"frequency_cm-1": 325, "symmetry": "A1 (∥ c)", "relative_intensity": 0, "raman_active": true, "kinetic_energy": "Mg 62%, N 18%"}, {"frequency_cm-1": 343, "symmetry": "A2", "relative_intensity": null, "raman_active": true, "kinetic_energy": "Mg 44%, Ga 43%"}, {"frequency_cm-1": 348, "symmetry": "B1 (∥ a)", "relative_intensity": 0, "raman_active": true, "kinetic_energy": "Mg 49%, Ga 43%"}, {"frequency_cm-1": 362, "symmetry": "A2", "relative_intensity": null, "raman_active": true, "kinetic_energy": "Mg 61%, O 22%, Ga 16%"}, {"frequency_cm-1": 394, "symmetry": "B2 (∥ b)", "relative_intensity": 2, "raman_active": true, "kinetic_energy": "Mg 73%"}, {"frequency_cm-1": 417, "symmetry": "B1 (∥ a)", "relative_intensity": 0, "raman_active": true, "kinetic_energy": "Mg 84%"}, {"frequency_cm-1": 460, "symmetry": "A1 (∥ c)", "relative_intensity": 100, "raman_active": true, "kinetic_energy": "O 64%, Mg 33%"}, {"frequency_cm-1": 460, "symmetry": "A2", "relative_intensity": null, "raman_active": true, "kinetic_energy": "O 79%, Mg 17%"}, {"frequency_cm-1": 465, "symmetry": "B2 (∥ b)", "relative_intensity": 53, "raman_active": true, "kinetic_energy": "O 69%, Mg 20%"}, {"frequency_cm-1": 478, "symmetry": "B1 (∥ a)", "relative_intensity": 24, "raman_active": true, "kinetic_energy": "O 83%", "motion": "stretches Ga–O"}, {"frequency_cm-1": 485, "symmetry": "A2", "relative_intensity": null, "raman_active": true, "kinetic_energy": "O 58%, Mg 30%"}, {"frequency_cm-1": 488, "symmetry": "B1 (∥ a)", "relative_intensity": 37, "raman_active": true, "kinetic_energy": "O 84%"}, {"frequency_cm-1": 493, "symmetry": "B2 (∥ b)", "relative_intensity": 77, "raman_active": true, "kinetic_energy": "O 71%, Mg 20%"}, {"frequency_cm-1": 496, "symmetry": "A1 (∥ c)", "relative_intensity": 3, "raman_active": true, "kinetic_energy": "O 69%, Mg 23%"}, {"frequency_cm-1": 508, "symmetry": "B1 (∥ a)", "relative_intensity": 46, "raman_active": true, "kinetic_energy": "O 64%, Mg 31%"}, {"frequency_cm-1": 511, "symmetry": "A2", "relative_intensity": null, "raman_active": true, "kinetic_energy": "O 76%, Mg 24%"}, {"frequency_cm-1": 516, "symmetry": "A1 (∥ c)", "relative_intensity": 1, "raman_active": true, "kinetic_energy": "O 69%, Mg 16%"}, {"frequency_cm-1": 523, "symmetry": "B2 (∥ b)", "relative_intensity": 54, "raman_active": true, "kinetic_energy": "O 69%, Mg 26%"}, {"frequency_cm-1": 576, "symmetry": "A2", "relative_intensity": null, "raman_active": true, "kinetic_energy": "N 75%"}, {"frequency_cm-1": 581, "symmetry": "B1 (∥ a)", "relative_intensity": 13, "raman_active": true, "kinetic_energy": "N 75%"}, {"frequency_cm-1": 583, "symmetry": "A1 (∥ c)", "relative_intensity": 93, "raman_active": true, "kinetic_energy": "N 73%", "motion": "stretches Ga–N"}, {"frequency_cm-1": 603, "symmetry": "B1 (∥ a)", "relative_intensity": 85, "raman_active": true, "kinetic_energy": "N 84%", "motion": "stretches Ga–N"}, {"frequency_cm-1": 612, "symmetry": "A1 (∥ c)", "relative_intensity": 25, "raman_active": true, "kinetic_energy": "N 78%", "motion": "stretches Ga–N"}, {"frequency_cm-1": 613, "symmetry": "B2 (∥ b)", "relative_intensity": 6, "raman_active": true, "kinetic_energy": "N 79%"}, {"frequency_cm-1": 650, "symmetry": "A1 (∥ c)", "relative_intensity": 0, "raman_active": true, "kinetic_energy": "N 85%", "motion": "stretches Ga–N"}, {"frequency_cm-1": 652, "symmetry": "B2 (∥ b)", "relative_intensity": 1, "raman_active": true, "kinetic_energy": "N 83%", "motion": "stretches Ga–N"}, {"frequency_cm-1": 660, "symmetry": "A2", "relative_intensity": null, "raman_active": true, "kinetic_energy": "N 93%", "motion": "stretches Ga–N"}, {"frequency_cm-1": 681, "symmetry": "A2", "relative_intensity": null, "raman_active": true, "kinetic_energy": "N 92%", "motion": "stretches Ga–N"}, {"frequency_cm-1": 703, "symmetry": "B2 (∥ b)", "relative_intensity": 0, "raman_active": true, "kinetic_energy": "N 93%", "motion": "stretches Ga–N"}, {"frequency_cm-1": 707, "symmetry": "B1 (∥ a)", "relative_intensity": 0, "raman_active": true, "kinetic_energy": "N 97%", "motion": "stretches Ga–N"}]}, "structure": {"cell": {"a": 5.605, "b": 6.443, "c": 5.193}, "sites": [["Mg", "4a", 0.0857, 0.1283, 0], ["Ga", "4a", 0.0879, 0.6137, 0.007], ["O", "4a", 0.0744, 0.131, 0.6138], ["N", "4a", 0.0921, 0.6186, 0.6375]], "relaxed_in": "r²SCAN", "starting_structure": "a calculated one from the Open Quantum Materials Database"}, "ground_state": {"method": "r²SCAN", "program": "dft", "energy_above_hull_meV_per_atom": 131, "magnetic_order": "none"}, "notes_on_the_results": {"notes": ["The second strongest line, at 583 cm⁻¹, is 93% as strong as the strongest, so a small error could make them change places.", "The Born charges, as means over directions and each element's atoms, are 1.97 for Mg, 2.53 for Ga, −2.13 for O and −2.37 for N. A line's dipole needn't follow from the mean Born charges, since their principal values run from −2.77 to −1.76 for N."]}, "run_times": {"this_property": ["r²SCAN DFPT Γ-point phonons, permittivity and Born charges with their ground state (16 atoms, 96 k-points, further k-points of its own for the field's response): 57 s on 16 vCPUs (AMD EPYC)."]}}